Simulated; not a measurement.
{"formula": "Rh2Se2BrCl", "space_group": "Cm", "property": "refractive index and optical absorption", "method": {"name": "r²SCAN+rVV10 by independent particles, moved to HSE06's gap, without excitons, local fields, phonons or spin–orbit coupling", "program": "dft", "known_error": "In our tests on 54 crystals with direct gaps over 1.2 eV, it missed the refractive index measured below the gap by 3% on average, while Abbe numbers were about a quarter too high, and absorption near the edge was often only half the measured."}, "notes": ["Local fields would lower the index and the absorption most for light polarised perpendicular to its layers. In our tests on four layered semiconductors, that index less the one within the layers was 0.2 to 0.6 too high, so a large birefringence may be half the real one, and a small one many times too small or of the wrong sign.", "The onsets share the error of HSE06's gap. In our tests on 13 compounds of Ru, Rh or Os without moments, to which it gave under 2.3 eV, HSE06's gap was always wider than the measured one, by 0.35 eV on average.", "Coordinates of k are in the reciprocal axes of the conventional cell."], "caution": "Some of these results are doubtful; see the notes after them.", "values": {"refractive_index_at_long_wavelengths": 3.03, "electronic_permittivity": 9.18, "refractive_index_at_589_nm": 3.77, "refractive_index_at_589_nm_by_polarisation": {"nearly perpendicular to the bc plane": 3.46, "along b": 3.87, "at 10° from c": 3.94}, "birefringence_at_long_wavelengths": 0.45, "birefringence_at_589_nm": 0.483, "abbe_number": null, "onset_of_direct_absorption_at_1_per_μm_eV": 2.03, "onset_above_band_gap_eV": 0.23, "onset_of_direct_absorption_at_10_per_μm_eV": 2.43, "direct_absorption_at_589_nm_per_μm": 3.1, "efficiency_of_an_ideal_solar_cell_0.5_μm_thick_by_direct_absorption_percent": 21.1}, "structure": {"cell": {"a": 12.878, "b": 3.528, "c": 6.447, "beta": 117.49}, "sites": [["Rh", "2a", 0, 0, 0], ["Rh", "2a", 0.4966, 0, 0.4821], ["Se", "2a", 0.607, 0, 0.2663], ["Se", "2a", 0.8874, 0, 0.2153], ["Br", "2a", 0.1298, 0, 0.7895], ["Cl", "2a", 0.3807, 0, 0.7048]], "relaxed_in": "r²SCAN+rVV10", "starting_structure": "a calculated one from the Open Quantum Materials Database"}, "ground_state": {"method": "r²SCAN+rVV10", "program": "dft", "energy_above_hull_meV_per_atom": 10, "magnetic_order": "none"}, "notes_on_the_results": {"notes": ["Every transition is moved up by 0.86 eV, which makes the least direct gap 1.80 eV, as in HSE06. That is also its band gap.", "The transition across r²SCAN+rVV10's least direct gap, at the zone-boundary point k = (1, 0, −0.5), is weak: its Kane energy 2|p|²/m is 0.04 eV, as a mean over polarisations. The first transition at that point whose mean Kane energy is 1 eV or more lies 1.01 eV higher.", "Some polarisation reaches 1 per μm at 1.93 eV, and at 2.09 eV all of them do, a spread of 0.16 eV. The first polarisation lies at 5° from a and the last along b, 90° apart.", "Up to 9 eV, the mean ε₂, smoothed by 0.1 eV, has peaks of 13 at 3.6 eV and 8.1 at 5.7 eV.", "Light of 589 nm lies above the direct gap, so the index there is the real part of a complex one, which we haven't tested and which can change fast with the wavelength. The mean index rises by 0.6250 from 656 to 486 nm, for an Abbe number of 4.4, which doesn't count, since the crystal absorbs at or near those wavelengths.", "Sunlight (AM1.5G) offers 19.5 mA/cm² above the band gap of 1.80 eV, of which a film 500 nm thick on a mirror, with no reflection at its front, absorbs 15.3. With only the radiative loss of a perfect absorber with that gap, a film's efficiency would be 21.1%.", "The remaining notes are on the crystal's structure and ground state.", "In our tests on compounds of Rh, Ir, Pd, Pt or Au with oxygen or a halogen, so narrow a gap in r²SCAN+rVV10 was typically 45 to 65% narrower than HSE06's, which may itself be too wide."]}, "run_times": {"this_property": ["HSE06 single point with band energies (6 atoms, 135 k-points, bands at 8 k-points): 15 s on 16 vCPUs (AMD EPYC).", "r²SCAN+rVV10 single point with independent-particle optics (6 atoms, 135 k-points, 76 bands, k·p interpolation between the k-points): 36 s on 4 vCPUs (AMD EPYC).", "r²SCAN+rVV10 single point with independent-particle optics (6 atoms, 135 k-points, 1 k-point for the optics, 20 empty bands): 28 s on 4 vCPUs (AMD EPYC).", "Together these used 8.3 vCPU-minutes."]}}